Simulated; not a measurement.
{"formula": "Ti3Ta2B6", "space_group": "Cmmm", "property": "plasma frequency and Fermi velocity", "method": {"name": "r²SCAN", "program": "The DFT code and BoltzTraP2 26.3.1", "known_error": "In our tests on 28 metals, its plasma frequencies missed the measured ones by 13% in the median and were mostly too high, most of all in the magnets Fe and FeSn, at 1.7 and 2.6 times the measured."}, "notes": ["BoltzTraP2 interpolated the bands from 417 irreducible k-points. The sums over the Fermi surface are at 300 K, without spin–orbit coupling. The plasma frequency is Drude's, unscreened. All electrons are taken to have one mean free path λ, which isn't calculated. Correlations that make electrons heavier are left out."], "structure": {"cell": {"a": 3.067, "b": 22.471, "c": 3.267}, "sites": [["Ti", "2a", 0, 0, 0], ["Ti", "4i", 0, 0.3873, 0], ["Ta", "4j", 0, 0.1926, 0.5], ["B", "4i", 0, 0.2726, 0], ["B", "4j", 0, 0.0802, 0.5], ["B", "4j", 0, 0.461, 0.5]], "relaxed_in": "r²SCAN", "starting_structure": "a calculated one from the Open Quantum Materials Database"}, "values": {"plasma_frequency_eV": 4.3, "rms_fermi_velocity_1e5_m_per_s": 5.04, "resistivity_times_mean_free_path_1e-16_ohm_m2": 14.3, "lowest_plasma_frequency_eV": 3.18, "highest_plasma_frequency_eV": 5.53, "resistivity_times_mean_free_path_along_best_axis_1e-16_ohm_m2": 8.79, "resistivity_times_mean_free_path_along_worst_axis_1e-16_ohm_m2": 25.7}, "ground_state": {"method": "r²SCAN", "program": "dft", "energy_above_hull_meV_per_atom": 2, "magnetic_order": "none"}, "notes_on_the_results": {"notes": ["The plasma frequency is 5.53 eV along a, 3.84 along c and 3.18 along b, with a root mean square of 4.30. On their own k-mesh, these sums have 0.28 states per eV and atom at the Fermi level.", "The resistivity times λ is 8.79 × 10⁻¹⁶ Ω m² along a, 17.6 along c and 25.7 along b, with a harmonic mean of 14.3."]}, "run_times": {"this_property": ["r²SCAN single point with band energies, 3 runs (11 atoms, 560 k-points): from 6 s (bands at 320 k-points) to 15 s (bands at 417 k-points) on 16 vCPUs (AMD EPYC), summing to 33 s.", "BoltzTraP2, band interpolation and Boltzmann transport, 2 runs (11 atoms, 6 bands): 4 s (128 irreducible k-points) and 5 s (417 irreducible k-points) on 4 vCPUs (AMD EPYC).", "Together these used 9.4 vCPU-minutes."]}}